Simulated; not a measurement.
{"formula": "Sc2CrTeO8", "space_group": "Cmmm", "property": "magnetic ground state among collinear orders", "method": {"name": "r²SCAN", "program": "dft", "known_error": "On insulators without a U in our tests, it told rightly whether a magnet has a net moment or is an antiferromagnet in 124 of 135, missed measured ordered moments by 0.4 μB on average, and gave an order to 9 of 22 that really have none. Its competing phases and elements may have used one too. Put on one zero, their energies agreed within 0.13 meV per atom in nine of ten, but about one magnetic run in fifty ended in another state."}, "notes": ["The moments are spins alone, and a site's is that within a sphere whose radius is about 0.4 of its atom's shortest bond.", "A label such as O1 counts that element's sites, in the structure's order.", "The values with spin–orbit coupling rest on a further run, with no atom moved and the spins started along c. All the others leave it out."], "caution": "Some of these results are doubtful; see the notes after them.", "structure": {"cell": {"a": 6.495, "b": 6.762, "c": 6.156}, "sites": [["Sc", "4k", 0, 0, 0.2443], ["Cr", "2b", 0.5, 0, 0], ["Te", "2c", 0.5, 0, 0.5], ["O", "4g", 0.2166, 0, 0], ["O", "4h", 0.2075, 0, 0.5], ["O", "8n", 0, 0.316, 0.2559]], "relaxed_in": "r²SCAN", "starting_structure": "a calculated one from the Alexandria database"}, "values": {"magnetic_order": "antiferromagnetic", "kind_of_order_is_decided_in_this_method": true, "net_moment_μB_per_formula_unit": 0.0, "site_moments_μB": {"Cr": [1.71, -1.71], "O1": [0.06, -0.06]}, "with_spin_orbit": {"sizes_of_spin_moments_μB": {"Cr": 1.71}}, "without_it_on_the_same_k_points": {"sizes_of_spin_moments_μB": {"Cr": 1.71}}, "list_of_orders": [{"order": "the ground state's order (spins opposed in all of the Cr–Cr pairs at 4.69 Å and all at 6.16 Å)", "energy_meV_per_magnetic_atom": -2.8}, {"order": "spins opposed in half of the Cr–Cr pairs at 4.69 Å and all at 6.16 Å", "energy_meV_per_magnetic_atom": -1.8}, {"order": "spins opposed in none of the Cr–Cr pairs at 4.69 Å and all at 6.16 Å", "energy_meV_per_magnetic_atom": -1.3}, {"order": "spins opposed in all of the Cr–Cr pairs at 4.69 Å and none at 6.16 Å", "energy_meV_per_magnetic_atom": -1.1}, {"order": "parallel spins", "energy_meV_per_magnetic_atom": 0}]}, "ground_state": {"method": "r²SCAN", "program": "dft", "energy_above_hull_meV_per_atom": 76}, "notes_on_the_results": {"notes": ["By their coarse meshes of k-points, the list's energies can be several meV off.", "Spins are opposed in all of the Cr–Cr pairs at 4.69 Å and in all at 6.16 Å.", "This is the lowest state found from 11 collinear starts. The list's distances and energies, per Cr, are from rougher runs with fewer k-points, on the structure relaxed from parallel spins. With the full k-points, and relaxed only where that promised a gain, this state lies 2.8 meV per Cr below parallel spins. Relaxing this order promised next to no gain, so its structure is the one to which the parallel start relaxed. The list leaves out further states, from −1.1 up.", "Without a U, the gap in r²SCAN of a compound with moments on an open d shell can be several times too narrow."]}}